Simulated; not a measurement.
{"formula": "La3Pt8Sb", "space_group": "R3m", "property": "Bader charges", "method": {"name": "r²SCAN, with Bader's analysis of the density", "program": "our DFT code", "known_error": "In our tests on over 100 crystals, our DFT code's and VASP's mean charges of an element differed by 0.01 e in the median, and by about 0.3 e at most, in perchlorates, where our DFT code's match a calculation with all the electrons."}, "notes": ["Sites are numbered by element in the order of the structure's list, and are given only where an element's atoms differ by 0.05 e or more.", "A Bader charge is not an oxidation state: in a salt it's usually smaller, and in an alloy it also counts how the atoms share the space.", "Our own script averages the atoms' charges, and gives any maximum of the density on a bond between two like atoms of a non-metal or metalloid to those atoms.", "Electrons between the atoms, as in an electride, count as an atom's unless the density has a maximum there.", "The values leave out spin–orbit coupling."], "values": {"mean_charges_e": {"La": 1.63, "Pt": -0.63, "Sb": 0.18}, "charges_of_unlike_sites_e": {"Pt1": -0.52, "Pt2": -0.6, "Pt3": -0.7, "Pt4": -0.62}, "mean_basin_volumes_Å3": {"La": 19.6, "Pt": 20.1, "Sb": 22.7}}, "structure": {"cell": {"a": 5.577, "c": 26.964}, "sites": [["La", "3a", 0, 0, 0], ["La", "3a", 0, 0, 0.133], ["La", "3a", 0, 0, 0.5272], ["Pt", "3a", 0, 0, 0.3208], ["Pt", "3a", 0, 0, 0.8238], ["Pt", "9b", 0.1613, 0.8387, 0.41], ["Pt", "9b", 0.1694, 0.8306, 0.904], ["Sb", "3a", 0, 0, 0.6645]], "relaxed_in": "r²SCAN", "starting_structure": "a calculated one from the Alexandria database"}, "ground_state": {"method": "r²SCAN", "program": "our DFT code", "energy_above_hull_meV_per_atom": 63, "magnetic_order": "none"}, "run_times": {"this_property": ["Our DFT code, r²SCAN single point with Bader charges (12 atoms, 392 k-points): 49 s on 4 vCPUs (AMD EPYC)."]}}